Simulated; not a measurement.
{"formula": "Fe5Ti3O12", "space_group": "P1", "property": "relaxed structure and formation energy", "method": {"name": "r²SCAN+U (U = 2.5 eV on Fe and 1.4 eV on Ti)", "program": "dft", "known_error": "On oxides and halides with a U in our tests, it missed measured formation enthalpies by 0.03 eV per atom and volumes by 1% on average. Its competing phases and elements may have used any of our builds. Put on one zero, their energies agreed within 0.13 meV per atom in nine of ten, but about one magnetic run in fifty ended in another state."}, "notes": ["A learned potential took the relaxation's first steps, and DFT finished it. No distortion of lower symmetry was looked for, except any that an order of spins or orbitals brings, so the crystal may be unstable against one.", "The hull is built from a list of measured and predicted phases of these elements, in the same method. Most of those were relaxed by a learned potential and then loosely by DFT, which in a few left the potential's cell as it was.", "The energies of the metals with a U, and of O₂, F₂ and Cl₂, each have a shift that is fitted to measured formation enthalpies.", "A label such as Fe1 counts that element's sites, in the structure's order.", "The formation energy is relative to Fe's fitted energy, Ti's fitted energy and O₂'s fitted energy.", "In our tests on oxides, the gap in r²SCAN with a U missed measured ones by 0.5 eV on average, and was about as often too wide as too narrow.", "r²SCAN+U can choose the wrong magnetic order, or give one to a crystal that really has none."], "caution": "Some of these results are doubtful; see the notes after them.", "structure": {"cell": {"a": 5.504, "b": 7.496, "c": 10.205, "alpha": 90.04, "beta": 90, "gamma": 84.15}, "sites": [["Fe", "1a", 0, 0, 0], ["Fe", "1a", -0.0007, 0.5042, 0.9999], ["Fe", "1a", 0.4196, 0.7057, 0.5003], ["Fe", "1a", 0.422, 0.7059, 1.0008], ["Fe", "1a", 0.4962, 0.4953, 0.2447], ["Fe", "1a", 0.4988, 0.4964, 0.752], ["Fe", "1a", 0.4911, -0.0065, 0.7522], ["Fe", "1a", 0.9246, 0.2169, 0.2493], ["Fe", "1a", 0.9884, 0.9988, 0.5046], ["Fe", "1a", 0.9952, 0.4986, 0.4974], ["Ti", "1a", 0.4089, 0.213, 0.5007], ["Ti", "1a", 0.4217, 0.2002, 0.0028], ["Ti", "1a", 0.5077, 0.9983, 0.2539], ["Ti", "1a", 0.9155, 0.7077, 0.7524], ["Ti", "1a", 0.9186, 0.707, 0.2484], ["Ti", "1a", 0.912, 0.2103, 0.7521], ["O", "1a", 0.0538, 0.2637, 0.9138], ["O", "1a", 0.0601, 0.7474, 0.0874], ["O", "1a", 0.0532, 0.7494, 0.5845], ["O", "1a", 0.0649, 0.2535, 0.4353], ["O", "1a", 0.1846, 0.6158, 0.8441], ["O", "1a", 0.1891, 0.6132, 0.3521], ["O", "1a", 0.1991, 0.1123, 0.6631], ["O", "1a", 0.2407, 0.0987, 0.1556], ["O", "1a", 0.3573, 0.4337, 0.0696], ["O", "1a", 0.3661, 0.4472, 0.5709], ["O", "1a", 0.354, 0.963, 0.9227], ["O", "1a", 0.3767, 0.9509, 0.4229], ["O", "1a", 0.5507, 0.2432, 0.3407], ["O", "1a", 0.5663, 0.769, 0.1839], ["O", "1a", 0.556, 0.7615, 0.6686], ["O", "1a", 0.571, 0.2441, 0.8391], ["O", "1a", 0.6809, 0.1204, 0.605], ["O", "1a", 0.6969, 0.1085, 0.0958], ["O", "1a", 0.7069, 0.6015, 0.4048], ["O", "1a", 0.7141, 0.6063, 0.898], ["O", "1a", 0.863, 0.9439, 0.3158], ["O", "1a", 0.8669, 0.4595, 0.1718], ["O", "1a", 0.8603, 0.9451, 0.813], ["O", "1a", 0.8757, 0.4419, 0.6758]], "relaxed_in": "r²SCAN+U (U = 2.5 eV on Fe and 1.4 eV on Ti)", "before_relaxation": {"source": "a calculated one from the Materials Project", "space_group": "P1", "cell": {"a": 5.576, "b": 7.553, "c": 10.339, "alpha": 89.87, "beta": 89.91, "gamma": 84.41}, "sites": [["Fe", "1a", 0, 0, 0], ["Fe", "1a", 0.0008, 0.5066, 0.9987], ["Fe", "1a", 0.416, 0.7059, 0.4991], ["Fe", "1a", 0.4182, 0.7098, 0.9959], ["Fe", "1a", 0.4909, 0.4991, 0.2439], ["Fe", "1a", 0.4928, 0.501, 0.751], ["Fe", "1a", 0.496, 0.0001, 0.747], ["Fe", "1a", 0.9213, 0.2157, 0.2505], ["Fe", "1a", 0.9846, 0.9957, 0.5019], ["Fe", "1a", 0.9959, 0.502, 0.4975], ["Ti", "1a", 0.4058, 0.214, 0.4955], ["Ti", "1a", 0.4238, 0.2002, 0.0003], ["Ti", "1a", 0.5031, 0.9967, 0.2521], ["Ti", "1a", 0.9097, 0.7093, 0.7536], ["Ti", "1a", 0.9118, 0.7063, 0.2478], ["Ti", "1a", 0.9182, 0.2117, 0.7491], ["O", "1a", 0.047, 0.2623, 0.9111], ["O", "1a", 0.0502, 0.7511, 0.0873], ["O", "1a", 0.0575, 0.7463, 0.5844], ["O", "1a", 0.0624, 0.2542, 0.431], ["O", "1a", 0.1848, 0.6196, 0.8403], ["O", "1a", 0.1872, 0.6159, 0.3474], ["O", "1a", 0.1962, 0.1125, 0.6614], ["O", "1a", 0.2381, 0.101, 0.1528], ["O", "1a", 0.3558, 0.4374, 0.0593], ["O", "1a", 0.3629, 0.4461, 0.5635], ["O", "1a", 0.3634, 0.963, 0.9203], ["O", "1a", 0.371, 0.951, 0.4184], ["O", "1a", 0.5467, 0.2462, 0.3378], ["O", "1a", 0.5553, 0.7723, 0.1801], ["O", "1a", 0.5605, 0.7601, 0.6671], ["O", "1a", 0.568, 0.2471, 0.835], ["O", "1a", 0.6753, 0.1205, 0.6004], ["O", "1a", 0.6943, 0.1175, 0.0955], ["O", "1a", 0.7081, 0.6052, 0.4033], ["O", "1a", 0.7242, 0.6099, 0.8957], ["O", "1a", 0.8544, 0.9423, 0.3137], ["O", "1a", 0.8554, 0.4648, 0.1681], ["O", "1a", 0.861, 0.9477, 0.8103], ["O", "1a", 0.8726, 0.439, 0.673]]}}, "values": {"formation_energy_eV_per_atom": -2.35, "energy_above_hull_meV_per_atom": 20, "band_gap_eV": 1.08, "gap_is_direct": false, "least_direct_gap_eV": 1.12, "density_g_per_cm3": 4.88, "volume_Å3_per_atom": 10.47, "magnetic_order": "ferrimagnetic", "kind_of_order_is_decided_in_this_method": true, "net_moment_μB_per_formula_unit": 7.0, "dimensions_of_bonding": 3, "is_polar": true, "nearest_neighbours_Å": {"Ti–O": 1.83, "Fe–O": 1.92}, "neighbours": {"Fe1, Fe4, Fe5, Fe6, Fe8 and Fe9": "6 O at 1.98 to 2.29 Å [FeO₆ octahedron, uneven bonds, angles 74 to 106°]", "Fe2, Fe3, Fe7 and Fe10": "6 O at 1.92 to 2.19 Å [FeO₆ octahedron, uneven bonds, angles 75 to 109°]", "Ti1, Ti2, Ti3, Ti4, Ti5 and Ti6": "6 O at 1.83 to 2.23 Å [TiO₆ octahedron, uneven bonds, angles 77 to 105°]", "O1, O7, O23 and O24": "2 Ti (1 at 1.88 to 1.90 and 1 at 2.13 to 2.23 Å) and 2 Fe at 1.98 to 2.21 Å", "O2, O3, O5, O6, O9 and O10": "1 Ti at 1.83 to 1.91 Å and 3 Fe at 2.02 to 2.22 Å", "O4, O11, O20 and O22": "3 Fe at 1.92 to 2.16 Å and 1 Ti at 2.00 to 2.06 Å", "O8, O14 and O21": "2 Ti at 1.86 to 2.06 Å and 2 Fe at 2.10 to 2.24 Å", "O12": "2 Ti at 1.92 and 2.14 Å and 2 Fe at 1.99 and 2.29 Å", "O13 and O18": "2 Ti (1 at 1.83 to 1.86 and 1 at 2.07 to 2.13 Å) and 2 Fe at 2.03 to 2.25 Å", "O15 and O19": "3 Fe (2 at 1.94 to 1.95 and 1 at 2.20 to 2.21 Å) and 1 Ti at 2.16 to 2.17 Å", "O16 and O17": "2 Ti at 1.90 to 2.12 Å and 2 Fe at 2.09 to 2.16 Å"}, "shortest_distances_of_other_pairs_Å": {"Fe–Ti": 2.89, "Fe–Fe": 2.9, "Ti–Ti": 2.98}, "lowest_mixture_of_other_formulas": [{"formula": "FeTiO3", "space_group": "P-1", "share_of_atoms": 0.75, "formation_energy_eV_per_atom": -2.592, "structure_is_from": "the Materials Project"}, {"formula": "Fe2O3", "space_group": "R-3c", "share_of_atoms": 0.25, "formation_energy_eV_per_atom": -1.703, "structure_is_from": "the Materials Project"}], "energy_above_that_mixture_meV_per_atom": 20}, "notes_on_the_results": {"notes": ["Through its 6 O, each Fe shares faces with 0 to 1 Fe and 0 to 1 Ti, edges with 0 to 3 Fe and 0 to 3 Ti, and corners with 2 to 8 Fe (Fe–O–Fe 112 to 135°) and 1 to 7 Ti. Through its 6 O, each Ti shares a face with 1 Fe, edges with 0 to 3 Fe and 0 to 3 Ti, and corners with 3 to 9 Fe and 0 to 6 Ti (Ti–O–Ti 132 to 140°).", "Another structure of this formula, one from the Materials Project in space group P1 too but with its atoms arranged differently, lies 8 meV per atom above the crystal.", "Occupations of the d shells' natural orbitals, out of 1 for each spin, with U = 2.5 eV on Fe and 1.4 eV on Ti: Fe1, majority 1.00 × 2, 0.99 × 2, 0.98 and minority 0.95, 0.14, 0.09, 0.05, 0.04; Fe2, majority 1.00 × 3, 0.99 × 2 and minority 0.27, 0.25, 0.12, 0.10, 0.09; Fe3, majority 1.00 × 3, 0.99 × 2 and minority 0.26, 0.24, 0.11, 0.10, 0.09; Fe4, majority 1.00 × 2, 0.99, 0.98 × 2 and minority 0.96, 0.13, 0.09, 0.04 × 2. Other sites are left out.", "The electrons with a U may settle in several states, and this is the lowest that a search found in this cell.", "The band gap is indirect, from the zone-boundary point k = (0.5, 0.5, −0.5) to a point near k = (0.04, 0.19, 0.16). Both edges of the gap belong to the minority spin. The least direct gap within one spin lies at the zone-boundary point k = (0.5, 0.5, −0.5). Here k is in the reciprocal axes of the conventional cell."]}, "run_times": {"relaxation_and_ground_state": ["The learned potential PET-OMat, first guess at the structure, which DFT may not use (40 atoms): 13 s on 4 vCPUs (Intel Xeon).", "r²SCAN+U single point, 63 runs: from 14 s (40 atoms, 12 k-points, spin-polarised, light settings) to 6.2 min (40 atoms, 96 k-points, spin-polarised) on 16 vCPUs, summing to 2.2 h.", "r²SCAN+U search for the lowest filling of the orbitals (40 atoms, 6 k-points, spin-polarised, light settings): 12 min on 16 vCPUs (AMD EPYC).", "r²SCAN+U search for the lowest filling of the orbitals (40 atoms, 6 k-points, spin-polarised, light settings): 86 s on 4 vCPUs (AMD EPYC).", "r²SCAN+U relaxation, 3 runs (spin-polarised): from 3.8 min (40 atoms, 24 k-points, 7 steps) to 9.7 min (80 atoms, 16 k-points, 8 steps) on 16 vCPUs (Intel Xeon), summing to 19 min.", "r²SCAN+U single point with band energies, 2 runs (40 atoms, 96 k-points, spin-polarised): 3.8 min (bands at 22 k-points) and 7.8 min (bands at 71 k-points) on 16 vCPUs (Intel Xeon).", "Together these used 46 vCPU-hours."]}}